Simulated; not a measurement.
{"formula": "LiRuGa2", "space_group": "Fm-3m", "property": "Mössbauer parameters", "of": {"nucleus": "99Ru"}, "method": {"name": "r²SCAN", "program": "dft", "known_error": "In our tests its isomer shifts missed 11 measured ones by 0.06 mm/s on average, of a range of 1.9."}, "notes": ["The parameters are for atoms at rest. Velocities are for the γ ray of 89.4 keV.", "The isomer shift is against Ru metal, from the density at the nucleus by a straight line that is fitted to the measured shifts of 11 sites. Four of those are complex ions, which we calculated in salts of our own choice.", "The remaining notes are on the crystal's structure and ground state.", "A real form can lie above another if it is made at high pressure or temperature. DFT can also misrank two forms, as r²SCAN puts rutile above anatase, and hcp Co above bcc."], "values": {"sites": {"Ru": {"isomer_shift_mm_per_s": -0.3, "quadrupole_coupling_mm_per_s": 0}}}, "structure": {"cell": {"a": 6.001}, "sites": [["Li", "4a", 0, 0, 0], ["Ru", "4b", 0.5, 0.5, 0.5], ["Ga", "8c", 0.25, 0.25, 0.25]], "relaxed_in": "r²SCAN", "starting_structure": "a measured one from the Crystallography Open Database"}, "ground_state": {"method": "r²SCAN", "program": "dft", "energy_above_hull_meV_per_atom": 50, "magnetic_order": "none"}, "notes_on_the_results": {"notes": ["By Löwdin's projections, Ru's d orbitals hold 7.68 electrons. These counts move charge from anions to cations, so they compare only between sites with like neighbours, and to about 0.03 electron.", "The remaining notes are on the crystal's structure and ground state.", "The crystal lies 50 meV per atom above another structure of this formula, one from OQMD in space group P4/mmm."]}, "run_times": {"this_property": ["r²SCAN single point with electric field gradients, 2 runs (4 atoms): 8 s (19×19×19 k-mesh) and 18 s (26×26×26 k-mesh) on 4 vCPUs (AMD EPYC).", "r²SCAN single point (4 atoms, 16×16×16 k-mesh): 8 s on 4 vCPUs (AMD EPYC).", "Together these used 2.3 vCPU-minutes."]}}